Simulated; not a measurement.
{"formula": "Mo3Se3I", "space_group": "R-3", "property": "a calculation that gave no result", "of": {"calculation": "magnetocrystalline anisotropy", "settings": {"functional": "r2SCAN", "self-consistent": false}}, "method": {"name": "magnetocrystalline anisotropy, for the crystal as relaxed in r²SCAN", "program": "dft"}, "caution": "The crystal's structure or ground state is in some doubt; see the notes after the results.", "structure": {"cell": {"a": 10.207, "c": 10.859}, "sites": [["Mo", "18f", 0.013, 0.159, 0.401], ["Se", "18f", 0.0279, 0.3898, 0.2635], ["I", "6c", 0, 0, 0.1866]], "relaxed_in": "r²SCAN", "starting_structure": "a calculated one from the Materials Cloud three-dimensional crystals database, as copied in the data set Massive Atomic Diversity"}, "ground_state": {"method": "r²SCAN", "program": "dft", "energy_above_hull_meV_per_atom": 0, "magnetic_order": "ferromagnetic", "kind_of_order_is_decided_in_this_method": false}, "notes_on_the_results": {"notes": ["The anisotropy is not settled, since the spins' response to spin–orbit coupling could not be solved.", "The remaining notes are on the crystal's structure and ground state.", "The magnetic order is undecided, since the lowest states are too close to rank with confidence. DFT often gives a metal weak moments that the real one lacks, so this one's may not be real."]}, "run_times": {"this_calculation": ["r²SCAN single point with force-theorem magnetic anisotropy, stopped by an error (14 atoms, 128 k-points, spin-polarised): 83 s on 16 vCPUs (AMD EPYC)."]}}